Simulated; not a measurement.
{"formula": "Cu5CdBr12", "space_group": "C2/m", "property": "orbital make-up of the electronic states", "method": {"name": "r²SCAN+U+rVV10 (U = 3 eV on Cu), with Löwdin's projections of the states", "program": "our DFT code", "known_error": "In our tests on eleven compounds of Cr to Ni, VASP's U, which acts on other orbitals than our DFT code's, gave the d states 1 to 9 points more of the valence edge, in one made the lowest empty state another band's, and moved the d states' centre up by up to 0.4 eV and the anion's p down by up to 0.6 in the five where those were compared, while another choice of orbitals often changes a share by 10 to 60% of itself."}, "notes": ["Our DFT code projects the states on free atoms' orbitals, made orthogonal by Löwdin's method, and our own script averages over energy, so counts and shares are approximate.", "A shell's centre is the mean energy of the middle 80% of its filled states, over all its element's atoms, and its marks are the means around their 10% and 90% points. Its count includes its share of the bonds, so a formally empty shell has one too.", "In our tests against measurement (in arXiv:1505.05245 and arXiv:2007.11150), r²SCAN put the d states of Zn and Cd 1.6 to 3.2 eV too high.", "Energies are from the valence-band top, and states are counted down to −12 eV, or −17 for Cd 4d and Br 4p. A shell may have gaps between its marks, so its centre is a mean and needn't be a level. Weight in a distant band can pull a mark far out, and the centre too.", "The U lowers the filled states of the shell that it acts on and raises the empty ones, so these figures depend on its size.", "The shares of the highest filled and the lowest empty state are means over any states that are degenerate with them. Those within 0.3 eV can differ, since a flatter band nearby can outweigh that state.", "The rest of the states lies in shells that aren't named, such as most elements' outer s, or in no orbital, as between the atoms. Most metals' empty p shells aren't projected on, so their neighbours' counts and shares take in part of that weight.", "These states are calculated without spin–orbit coupling, which would split Br 4p.", "The remaining notes are on the crystal's structure and ground state.", "A non-collinear magnetic order, of which none was calculated, may be lower.", "In our tests on five chlorides and bromides, the gap in r²SCAN with a U was up to 1.5 eV too narrow.", "r²SCAN+U+rVV10 can choose the wrong magnetic order, or give one to a crystal that really has none."], "caution": "The crystal's structure or ground state is in some doubt; see the notes after the results.", "values": {"filled_shells": {"Cu 3d": {"electrons_per_atom": 9.5, "centre_eV": -3.37, "lower_mark_eV": -4.8, "upper_mark_eV": -1.9}, "Cd 4d": {"electrons_per_atom": 10.0, "centre_eV": -7.47, "lower_mark_eV": -7.6, "upper_mark_eV": -7.2}, "Br 4p": {"electrons_per_atom": 5.4, "centre_eV": -2.08, "lower_mark_eV": -4.3, "upper_mark_eV": -0.5}}, "shares_within_0.3_eV_of_the_valence_band_top_percent": {"Br 4p": 86, "Cu 3d": 12, "Cd 4d": 1, "the rest": 1}, "shares_within_0.3_eV_of_the_conduction_band_bottom_percent": {"Br 4p": 54, "Cu 3d": 44, "the rest": 2}, "shares_of_the_highest_filled_state_percent": {"Br 4p": 87, "Cu 3d": 12, "the rest": 1}, "shares_of_the_lowest_empty_state_percent": {"Br 4p": 50, "Cu 3d": 47, "the rest": 2}}, "structure": {"cell": {"a": 7.032, "b": 10.688, "c": 12.452, "beta": 79.02}, "sites": [["Cu", "2a", 0, 0, 0], ["Cu", "4g", 0, 0.3328, 0], ["Cu", "4h", 0, 0.1661, 0.5], ["Cd", "2d", 0, 0.5, 0.5], ["Br", "4i", 0.1669, 0, 0.3833], ["Br", "4i", 0.4254, 0, 0.8805], ["Br", "8j", 0.078, 0.1667, 0.1181], ["Br", "8j", 0.1779, 0.318, 0.373]], "relaxed_in": "r²SCAN+U+rVV10 (U = 3 eV on Cu)", "starting_structure": "a calculated one from the Alexandria database"}, "ground_state": {"method": "r²SCAN+U+rVV10", "program": "our DFT code", "energy_above_hull_meV_per_atom": 18, "magnetic_order": "antiferromagnetic"}, "notes_on_the_results": {"notes": ["The remaining notes are on the crystal's structure and ground state.", "The crystal's relaxation moved far from the starting structure.", "The electrons with a U may settle in several states, and this is the lowest that a search found in this cell."]}, "run_times": {"this_property": ["Our DFT code, r²SCAN+U+rVV10 single point with density of states (36 atoms, 45 k-points, 225-point k-mesh for the density of states, spin-polarised): 6.7 min on 16 vCPUs (Intel Xeon)."]}}